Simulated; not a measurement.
{"material": "amorphous Co₅₈Nb₁₆Si₁₆B₁₀", "nominal_atomic_percent": {"B": 10.0, "Co": 58.0, "Nb": 16.0, "Si": 16.0}, "how_its_cells_were_made": "The learned potential PET-OMat-S 1.0 cooled 4 melts of about 100 atoms (starting temperature 3100 to 3300 K) at 85 to 90 K/ps, with its pressure corrected to DFT's, to 45% of their starting temperature, and then to 300 K in a few ps. VASP, in r²SCAN at one k-point, with collinear spin from a ferromagnetic start, then relaxed each glass's atoms and volume at 0 K. So fast a quench leaves more disorder than a real glass has, and the composition may really crystallise or unmix.", "cell": "Number 2 of 4. One cell's values scatter about the glass's.", "atoms_in_the_cell": {"B": 10, "Co": 58, "Nb": 16, "Si": 16}, "structure": {"method": "A learned potential's quench, relaxed in r²SCAN by VASP.", "cubic_cell_side_angstrom": 10.499, "positions_angstrom": {"B": [[5.34, 3.75, 6.58], [8.07, 3.77, 7.65], [4.01, 0.53, 4.59], [9.04, 8.25, 1.51], [7.59, 9.11, 4.78], [1.8, 0.25, 1.97], [6.37, 5.63, 3.44], [5.99, 4.69, 0.04], [0.03, 10.24, 4.66], [1.53, 3.5, 4.72]], "Co": [[1.1, 10.36, 6.52], [5.79, 8.56, 5.66], [8.08, 5.67, 8.55], [7.94, 4.52, 4.21], [6.96, 4.91, 6.41], [3.27, 7.49, 9.9], [3.53, 10.15, 6.34], [5.96, 10.45, 4.26], [5.56, 6.72, 9.75], [1.46, 8.45, 5.18], [3.19, 3.74, 6.04], [4.94, 1.81, 6.05], [9.37, 9.04, 5.94], [5.32, 2.73, 10.26], [8.58, 0.41, 4.42], [9.68, 8.61, 3.56], [0.92, 8.43, 9.72], [3.67, 7.36, 6.02], [3.67, 0.44, 2.57], [5.47, 4.04, 4.61], [6.36, 7.8, 3.41], [7.71, 3.49, 9.88], [3.96, 9.04, 4.25], [5.3, 9.27, 10.07], [7.13, 8.0, 0.83], [2.37, 4.68, 3.37], [1.95, 0.18, 4.22], [0.88, 6.74, 3.42], [7.75, 7.0, 5.12], [5.96, 1.11, 1.79], [4.1, 3.34, 8.14], [10.4, 4.42, 4.03], [6.32, 6.97, 7.34], [7.64, 5.67, 0.46], [9.26, 5.06, 6.29], [0.5, 7.85, 1.38], [0.93, 3.85, 0.1], [1.34, 6.17, 10.29], [1.97, 8.87, 2.82], [9.15, 9.85, 0.44], [8.38, 1.56, 1.63], [8.45, 1.85, 8.12], [10.36, 0.29, 2.59], [3.01, 2.29, 4.26], [3.78, 2.74, 1.76], [2.72, 9.43, 0.68], [9.9, 3.85, 8.45], [1.83, 4.22, 8.27], [2.87, 6.69, 1.69], [4.62, 0.78, 8.46], [9.22, 7.47, 10.07], [0.78, 0.22, 0.22], [5.66, 6.19, 1.59], [0.27, 1.85, 4.85], [1.99, 8.19, 7.47], [5.89, 4.7, 8.51], [9.28, 3.95, 1.64], [0.57, 1.62, 8.04]], "Nb": [[4.58, 8.55, 7.98], [2.49, 2.21, 10.02], [0.28, 6.47, 8.06], [4.68, 8.55, 1.83], [2.35, 10.17, 8.82], [9.64, 9.69, 8.5], [6.94, 10.33, 6.91], [7.56, 9.86, 2.43], [8.64, 6.33, 2.6], [3.67, 4.82, 0.05], [9.77, 2.02, 10.28], [6.7, 3.56, 2.0], [1.14, 2.53, 2.39], [1.73, 5.69, 5.78], [7.1, 0.52, 9.99], [7.4, 2.45, 5.58]], "Si": [[5.23, 2.03, 3.66], [4.41, 4.8, 2.71], [7.21, 8.4, 9.08], [4.38, 0.63, 0.32], [9.46, 0.84, 6.46], [9.66, 5.2, 10.24], [8.52, 7.45, 7.23], [0.43, 3.49, 6.49], [2.77, 1.73, 7.19], [9.05, 2.59, 3.5], [5.43, 6.24, 5.25], [0.73, 5.22, 1.86], [3.09, 6.96, 3.89], [6.26, 2.31, 8.1], [3.3, 6.01, 8.02], [10.0, 6.87, 5.14]]}}, "density": {"method": "The volume that VASP's r²SCAN gave after the learned potential's quench.", "known_error": "Against 31 measured amorphous metals it was 3% high on average, and its root-mean-square error in a change was 9%.", "g_per_cm3": 7.84}}